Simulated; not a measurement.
{"formula": "Cs2PaU2S6", "space_group": "C2/m", "property": "band gap", "method": {"name": "HSE06, without phonons or spin–orbit coupling", "program": "dft", "known_error": "We have no test on such magnets, and in our tests on four magnetic dioxides of actinides HSE06 missed the measured gap by 0.3 eV on average."}, "notes": ["HSE06 with spin–orbit coupling isn't set up here for magnets.", "Spin–orbit coupling, which is left out, splits a partly filled f shell, and may change this gap markedly.", "Coordinates of k are in the reciprocal axes of the conventional cell.", "The remaining notes are on the crystal's structure and ground state.", "Few compounds of Pa have been made, so a missing competing phase is likelier than usual.", "A partly filled 5f shell has several states in r²SCAN, and a calculation can end in one that is up to 0.1 eV per atom above the lowest, with another gap and another ranking of the magnetic orders.", "The ground state's moments on protactinium and uranium are the spins alone, without the orbital moments that spin–orbit coupling brings. The real moments on protactinium and uranium, and their order, may be quite different, or they may vanish.", "r²SCAN puts the filled 5f levels of protactinium and uranium too high and the empty ones too low, so the real gap may be much wider than r²SCAN's.", "The ground state's two gaps alone don't show whether spin–orbit coupling has inverted the bands.", "r²SCAN+rVV10 can choose the wrong magnetic order, or give one to a crystal that really has none."], "caution": "The crystal's structure or ground state is in some doubt; see the notes after the results.", "values": {"band_gap_eV": 0.85, "gap_type": "direct", "valence_top_at": "zone-boundary point k = (0, 1, 0)", "conduction_bottom_at": "zone-boundary point k = (0, 1, 0)", "least_direct_gap_eV": 0.85, "band_gap_with_spin_orbit_eV": null}, "structure": {"cell": {"a": 7.07, "b": 12.209, "c": 8.559, "beta": 105.98}, "sites": [["Cs", "4g", 0, 0.1681, 0], ["Pa", "2c", 0, 0, 0.5], ["U", "4h", 0, 0.3343, 0.5], ["S", "4i", 0.2641, 0, 0.3166], ["S", "8j", 0.224, 0.164, 0.6824]], "relaxed_in": "r²SCAN+rVV10", "starting_structure": "a calculated one from the Alexandria database"}, "ground_state": {"method": "r²SCAN+rVV10", "program": "dft", "energy_above_hull_meV_per_atom": 22, "band_gap_eV": 0.23, "band_gap_with_spin_orbit_eV": 0.06, "magnetic_order": "ferromagnetic", "kind_of_order_is_decided_in_this_method": false}, "notes_on_the_results": {"notes": ["Both edges belong to the majority spin.", "The remaining notes are on the crystal's structure and ground state.", "The magnetic order is undecided, since the lowest states are too close to rank with confidence.", "The gap depends on the order: in r²SCAN+rVV10 and on the same k-points, another state, with opposed spins and no net moment, has a gap that is 0.09 eV wider."]}, "run_times": {"this_property": ["HSE06 single point with band energies, 3 runs (11 atoms, 3×3×3 k-mesh, spin-polarised): from 5.7 min to 11 min (both of those: bands at 8 k-points) on 16 vCPUs (Intel Xeon), summing to 26 min.", "PBEsol+U single point, 2 runs (11 atoms, 8 k-points, spin-polarised): 17 to 53 s each on 4 vCPUs (Intel Xeon).", "PBEsol+U search for the lowest filling of the orbitals (11 atoms, 8 k-points, spin-polarised, light settings): 38 s on 4 vCPUs (Intel Xeon).", "Together these used 7.1 vCPU-hours."]}}